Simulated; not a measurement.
{"material": "amorphous Si₅₂Al₃₆B₁₂ oxide", "family": "silicate glasses and oxynitrides", "design": {"base": "Si", "second": "B", "second_percent": 12, "third": "Al", "third_percent": 36, "fourth": null, "fourth_percent": 0, "nitrogen": 0}, "nominal_atomic_percent": {"Al": 13.04, "B": 4.35, "O": 63.77, "Si": 18.84}, "method": "One cell of this glass, which learned potentials quenched from the melt and DFT then relaxed. One cell's values scatter about the glass's. Springs kept the hot anions from pairing. So fast a quench leaves more disorder than a real glass has, and the composition may really crystallise or unmix. VASP then calculated the cells in r²SCAN+rVV10 at one k-point, without spin. A learned potential proposes how the ions follow a strain or a field, and directions in which it slides are pinned. That can leave one cell's modulus a fifth too high. The moduli are Voigt's averages, an upper bound. Neighbours are counted within 1.32 times the cation's usual distance to its three nearest anions, and their means are over the cations. The mean bond length averages each kind of bond's median. The formation energy is from the elements' crystals and molecules, with no correction. The electrons' responses are plain r²SCAN's. The spectrum is of independent electrons on a finer mesh, with the empty bands raised by HSE06's shift. Tauc's line is fitted where α is 30,000 to 200,000 per cm, and no gap is given where it ends well below the cells' lowest transitions. The index is at 633 nm, from ε∞ in a finite field, with that spectrum's dispersion.", "check_against_measurements": {"summary": "Against measurements on dense films and bulk glasses of oxides and oxynitrides, this method's mean error, and its root-mean-square error in a change, were: density 1% low and 5% (45 cases); Young's modulus 18% low and 21% (29 cases); index 1% high and 3% (34 cases); dielectric constant κ 3% low and 37% (76 cases); Tauc gap 13% low and 23% (31 cases, and 1 with no value). Over amorphous materials of all sorts, they were 1% high and 2% for 50 bond lengths, and 1% high and 13% for 53 coordination numbers. No formation energy or thermal conductivity was compared.", "properties": {"density": {"bar": "met", "least_change_taken_as_resolved": "12%"}, "Young's modulus": {"bar": "missed, with an error in a change of 21% (23% among films), against a bar of 11% and 64% for predicting no change", "least_change_taken_as_resolved": "26%"}, "refractive index": {"bar": "missed, with an error in a change of 4.1% among films, against a bar of 3.5% and 19% for predicting no change", "least_change_taken_as_resolved": "7%"}, "dielectric constant κ": {"bar": "missed, with an error in a change of 37% (45% among films), against a bar of 15% and 90% for predicting no change", "least_change_taken_as_resolved": "57%"}, "Tauc gap": {"bar": "missed, with an error in a change of 23%, against a bar of 9% and 39% for predicting no change", "least_change_taken_as_resolved": "26%"}, "mean bond length": {"bar": "missed, with an error in a change of 2.7% among films, against a bar of 2% and 22% for predicting no change", "least_change_taken_as_resolved": "4%"}, "mean coordination number": {"bar": "missed, with an error in a change of 13% (15% among films), against a bar of 10% and 69% for predicting no change", "least_change_taken_as_resolved": "17%"}}}, "atoms_in_the_cell": {"Al": 14, "B": 4, "O": 65, "Si": 19}, "density_g_per_cm3": 2.395, "youngs_modulus_gpa": 82.816, "mean_coordination": 3.973, "mean_bond_length_angstrom": 1.666, "formation_energy_ev_per_atom": -2.977, "bulk_modulus_gpa": 44.109, "shear_modulus_gpa": 34.882, "failures": [], "structure_from_the_learned_potential": {"cubic_cell_side_angstrom": 11.18, "positions_angstrom": {"Al": [[7.445, 2.346, 2.151], [2.697, 4.861, 10.875], [9.438, 6.702, 1.744], [9.656, 0.541, 6.649], [7.74, 1.737, 4.84], [5.942, 10.972, 2.549], [1.539, 7.059, 1.681], [8.008, 8.708, 2.769], [6.968, 5.628, 1.624], [11.039, 0.396, 9.657], [1.082, 2.427, 3.385], [3.476, 4.134, 4.934], [9.55, 4.067, 3.411], [9.736, 9.486, 0.388]], "B": [[1.569, 2.608, 6.199], [3.22, 0.921, 2.343], [2.906, 7.368, 10.188], [5.595, 8.994, 4.511]], "O": [[10.107, 4.442, 4.98], [4.027, 3.643, 3.327], [6.687, 2.767, 5.678], [4.209, 0.163, 2.331], [6.468, 10.979, 0.916], [1.201, 6.436, 7.036], [2.336, 6.68, 0.127], [2.007, 10.531, 4.468], [8.505, 6.09, 9.26], [4.886, 8.041, 1.407], [2.918, 6.891, 2.702], [8.697, 5.124, 2.259], [3.882, 0.711, 8.775], [11.132, 6.209, 9.385], [10.986, 10.285, 10.773], [0.583, 7.252, 4.599], [9.987, 4.133, 0.172], [2.714, 8.215, 5.688], [0.106, 1.096, 3.798], [7.647, 7.268, 1.859], [4.529, 4.002, 6.29], [0.611, 8.429, 2.194], [10.278, 1.874, 10.08], [1.46, 3.973, 0.482], [8.341, 2.128, 0.714], [2.917, 10.458, 6.901], [1.304, 0.461, 8.778], [10.689, 9.722, 4.248], [5.739, 2.399, 8.108], [6.326, 0.214, 9.548], [4.043, 4.316, 0.649], [0.04, 5.953, 1.608], [2.257, 1.721, 2.267], [8.172, 3.489, 9.629], [9.279, 2.175, 6.117], [9.682, 7.571, 0.085], [2.349, 5.112, 9.183], [9.769, 8.389, 8.826], [0.427, 3.079, 6.751], [5.117, 7.721, 4.096], [9.719, 11.067, 8.313], [6.256, 8.829, 10.525], [6.488, 8.959, 5.633], [4.512, 9.948, 4.71], [0.049, 0.093, 6.176], [2.652, 5.623, 5.043], [6.269, 6.141, 0.062], [1.947, 2.997, 4.873], [8.541, 2.684, 3.516], [2.461, 1.84, 6.838], [6.352, 3.749, 1.82], [9.539, 7.665, 3.292], [4.237, 7.444, 10.103], [5.326, 5.755, 2.538], [8.39, 10.054, 10.326], [6.522, 9.523, 3.357], [5.78, 0.005, 7.016], [8.921, 9.795, 1.834], [9.492, 4.414, 7.548], [7.698, 9.548, 7.768], [6.851, 4.645, 7.616], [11.119, 3.562, 2.565], [2.099, 7.705, 9.158], [8.09, 0.055, 5.778], [6.724, 1.158, 3.296]], "Si": [[4.774, 4.234, 2.058], [0.084, 4.365, 1.099], [11.022, 8.294, 3.619], [1.834, 6.86, 5.583], [6.75, 10.347, 10.687], [8.906, 9.732, 8.778], [3.081, 9.768, 5.458], [8.202, 4.658, 8.51], [4.481, 7.192, 2.737], [5.92, 3.475, 6.888], [9.769, 7.001, 9.678], [2.563, 0.545, 7.846], [1.4, 6.306, 8.622], [10.114, 3.59, 6.329], [9.183, 2.825, 10.721], [5.425, 0.855, 8.367], [6.946, 10.209, 6.501], [5.496, 7.541, 11.14], [0.45, 10.973, 4.658]]}}, "structure_relaxed_by_dft": {"cubic_cell_side_angstrom": 11.141, "positions_angstrom": {"Al": [[7.417, 2.301, 2.15], [2.69, 4.814, 10.802], [9.397, 6.672, 1.732], [9.64, 0.551, 6.64], [7.722, 1.731, 4.836], [5.894, 10.925, 2.579], [1.524, 7.031, 1.655], [7.984, 8.673, 2.753], [6.939, 5.594, 1.607], [11.017, 0.4, 9.632], [1.049, 2.417, 3.363], [3.453, 4.088, 4.907], [9.508, 4.053, 3.401], [9.745, 9.456, 0.42]], "B": [[1.562, 2.602, 6.193], [3.189, 0.947, 2.307], [2.898, 7.35, 10.132], [5.585, 8.947, 4.498]], "O": [[10.085, 4.438, 4.959], [4.009, 3.585, 3.31], [6.693, 2.774, 5.685], [4.187, 0.203, 2.304], [6.454, 10.948, 0.952], [1.174, 6.419, 6.986], [2.329, 6.642, 0.108], [2.005, 10.52, 4.429], [8.461, 6.078, 9.259], [4.866, 8.004, 1.406], [2.888, 6.856, 2.691], [8.649, 5.1, 2.254], [3.882, 0.707, 8.769], [11.091, 6.17, 9.349], [10.981, 10.251, 10.747], [0.575, 7.193, 4.544], [9.922, 4.137, 0.157], [2.691, 8.19, 5.632], [0.066, 1.09, 3.771], [7.613, 7.244, 1.831], [4.503, 3.982, 6.263], [0.579, 8.403, 2.157], [10.258, 1.88, 10.041], [1.433, 3.95, 0.441], [8.315, 2.102, 0.711], [2.918, 10.423, 6.869], [1.314, 0.461, 8.755], [10.655, 9.669, 4.268], [5.719, 2.417, 8.105], [6.344, 0.238, 9.537], [4.018, 4.282, 0.639], [0.033, 5.932, 1.592], [2.204, 1.723, 2.226], [8.127, 3.46, 9.577], [9.262, 2.177, 6.106], [9.666, 7.555, 0.092], [2.349, 5.084, 9.112], [9.755, 8.361, 8.791], [0.438, 3.1, 6.758], [5.101, 7.673, 4.09], [9.704, 11.039, 8.3], [6.262, 8.808, 10.506], [6.457, 8.926, 5.64], [4.501, 9.917, 4.668], [0.076, 0.115, 6.163], [2.648, 5.585, 5.008], [6.241, 6.104, 0.046], [1.916, 2.971, 4.85], [8.512, 2.664, 3.507], [2.469, 1.841, 6.821], [6.331, 3.705, 1.811], [9.486, 7.625, 3.288], [4.226, 7.451, 10.058], [5.3, 5.711, 2.528], [8.389, 10.025, 10.319], [6.509, 9.472, 3.357], [5.771, 0.024, 7.006], [8.914, 9.77, 1.851], [9.45, 4.431, 7.525], [7.677, 9.52, 7.767], [6.806, 4.668, 7.597], [11.06, 3.551, 2.541], [2.08, 7.679, 9.105], [8.08, 0.057, 5.77], [6.695, 1.14, 3.329]], "Si": [[4.755, 4.189, 2.043], [0.068, 4.348, 1.077], [10.971, 8.256, 3.597], [1.824, 6.825, 5.536], [6.754, 10.327, 10.68], [8.891, 9.706, 8.768], [3.069, 9.742, 5.42], [8.157, 4.66, 8.488], [4.455, 7.148, 2.732], [5.898, 3.484, 6.874], [9.74, 6.979, 9.651], [2.571, 0.543, 7.823], [1.388, 6.277, 8.568], [10.087, 3.6, 6.319], [9.139, 2.811, 10.675], [5.425, 0.869, 8.362], [6.931, 10.179, 6.494], [5.484, 7.518, 11.096], [0.443, 10.94, 4.638]]}}, "run_times": ["melt and quench on the learned potential PET-MAD-S 1.6, 6 runs (97 to 102 atoms): 4,353 to 8,092 s each on 4 vCPUs (AMD EPYC, Intel Xeon).", "r²SCAN+rVV10 relaxation in VASP, 6 runs (97 to 102 atoms): 160 to 468 s each on 16 vCPUs (AMD EPYC, Intel Xeon).", "r²SCAN response to a field in VASP, 4 runs (97 to 102 atoms): 732 to 1,734 s each on 16 vCPUs (AMD EPYC, Intel Xeon).", "r²SCAN response to a field in VASP (again, by damped steps, as the Born charges had missed their sum rule), 2 runs (102 atoms): 1,702 to 2,540 s each on 16 vCPUs (AMD EPYC).", "r²SCAN+rVV10 force constants in VASP, 4 runs (97 to 102 atoms): 414 to 715 s each on 16 vCPUs (AMD EPYC, Intel Xeon).", "r²SCAN+rVV10 elastic constants in VASP, 6 runs (97 to 102 atoms): 672 to 2,057 s each on 16 vCPUs (AMD EPYC, Intel Xeon).", "HSE06 levels in VASP, 4 runs (97 to 102 atoms): 112 to 189 s each on 16 vCPUs (AMD EPYC, Intel Xeon).", "r²SCAN optical spectrum in VASP, 4 runs (97 to 102 atoms): 396 to 409 s each on 16 vCPUs (AMD EPYC, Intel Xeon)."]}